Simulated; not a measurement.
{"title": "Selective deposition: the packing of a layer of SiMe₃(NMe₂) [(dimethylamino)trimethylsilane] on Si₀.₅Ge₀.₅(100), with OH on each dimer's Si and H on its Ge, on alternate sides of the row", "series": [{"series": "Selective deposition: a layer of SiMe₃(NMe₂) [(dimethylamino)trimethylsilane] on each surface", "what_changes": "the surface"}, {"series": "Selective deposition: a layer of each inhibitor on Si₀.₅Ge₀.₅(100), with OH on each dimer's Si and H on its Ge, on alternate sides of the row", "what_changes": "the inhibitor"}], "layer": "a layer of SiC₃H₉ from SiMe₃(NMe₂), held by Si–O bonds, in place of some of the face's H", "equation": "SiMe₃(NMe₂) + H* → SiC₃H₉* + C₂H₇N", "notation": "A star marks what is bound to the surface.", "method": {"slab": "The slab was cut from the bulk crystal, with 7 atomic layers and an H-capped back. The lowest 2 layers and their H are held. The best arrangements from annealing with the learned potential PET-MAD-S were at most 0.01 eV lower in DFT. For this record DFT relaxed all but the 32 held atoms of the slab's 84 (Ge₂₈Si₂₈H₂₄O₄), in a periodic cell of 11.07 by 11.07 Å at 90° (1.22 nm²) that is 27.5 Å high.", "dft": "Plane-wave PAW DFT, with a cutoff of 540 eV (around which the plane waves fade out), a 2×2 mesh of k-points shifted from Γ by 0.5 and 0.5 of a step, Gaussian smearing of 0.01 eV and a dipole correction. Each gas is one molecule in a box, at the same cutoff. Structures were converged on r²SCAN+rVV10's own forces, nearly always to 0.04 eV/Å, and to 0.1 unless a doubt says otherwise, by our optimiser, in which a learned potential only chooses the next point. Each energy is then a single point with a search for lower electronic states, magnetic ones included. The values in HSE06-D3(BJ), optB88-vdW, rev-vdW-DF2 and ωB97M-V are such single points on r²SCAN+rVV10's structures, and not those methods' own minima or saddles.", "form": "Its form is the product of a first reaction on the clean face: exchange of its NMe₂ with the face's O–H. Our rule on r²SCAN+rVV10's rates picked it as the likeliest to last, of the forms that were calculated.", "search": "Molecules were added one at a time, from 333 starts in all, which the potential PET-MAD (PET-MAD-S 1.6, learned from r²SCAN without spin), with D3(BJ) added, relaxed and ranked. In that search each took the lowest site that was left, and the earlier ones kept theirs, though DFT may have preferred other sites at each coverage. The best were also annealed from 450 K with a second learned potential. At each listed coverage DFT took a few steps from the best few of each search, and relaxed the lowest. A lower packing may exist."}, "known_errors": ["This method's transition states missed our check against measurements: r²SCAN+rVV10 put 18 of 19, mostly of small molecules on silicon and metals, lower against the gas than experiments do, and was off by 0.38 eV on average (76% of their mean size, or 3.7 decades in a rate at 250 °C), and rev-vdW-DF2 by 0.30 eV (59%). A second check judged r²SCAN+rVV10's mean errors by pass marks that we fixed beforehand. Its measurements are mostly of small molecules, and its desorptions mostly of weakly bound ones, near 200 K. The 55 free-energy barriers to desorption from metals were 22% off, mostly too high, which passes, but is no better than guessing one value for all (rev-vdW-DF2 was 30% off, mostly too low, and misses). Without Au and Ag r²SCAN+rVV10's error is 32%, which would miss. The 31 on bare oxides and graphite were 18% off, which passes (rev-vdW-DF2 was 29% off, and misses). The 20 prefactors of desorption were 1.5 decades off, mostly too high, which only just passes, but is no better than guessing one value for all. The 16 free-energy barriers to a first reaction on metals were 26% off, mostly too low, which misses (rev-vdW-DF2 was 26% off, mostly too low, and misses). The 14 free-energy barriers to a layer's decomposition on metals were 51% off, mostly too high, which misses, and is no better than guessing one value for all (rev-vdW-DF2 was 50% off, and misses). The worst was four times too high, in a perfect layer that left its fragments no free site, and 3 more layers gave no value. The 10 chances that a precursor reacts at a collision were 4.2 decades off, too high in 8, which misses, and is no better than guessing one value for all (rev-vdW-DF2 was 4.0 decades off, too high in 8, and misses). About half of those references are our estimates from the dose that saturates a face, whereas the calculation is for its best site. The 12 chances that H₂ or CH₄ reacts at a collision with a metal were 1.6 decades off, too high in 12, which passes (rev-vdW-DF2 was 1.0 decades off, too high in 10, and passes). The 43 full layers' densities were 27% off, which misses. On metals the outcome was right for 42 of 43 molecules that react on heating, and 18 of 27 that leave whole, which misses. Another 5 of its slowest cases hadn't ended. No rate was checked for a precursor of Mo, Ru or Hf, on a native oxide, or for any precursor on a layer.", "Of 30 random early layers that were searched again, twice as hard and from another seed, 28 (nine on conductors) were compared in r²SCAN+rVV10, as the other two had since been given another form. The full layer's count changed in 10 (36%), by one molecule in seven and by two in three, so its density is rough. At the same coverage the mean energy of adding moved by 0.05 eV on average (4% of its mean size), either way. The first molecule's moved by over 0.1 eV in five, and by 0.69 eV (32%) at most.", "The alloy is one random arrangement, with each layer half Ge and every dimer Si–Ge, whereas Ge gathers at a real face.", "Every molecule takes one form, that of the first on the clean face, and counts only if it lies about as close to the face as that. Later reactions, such as further bonds to the face or cross-links, are left out, as are the barriers to adding each molecule. The cell holds a whole number of molecules, so the density comes in steps of 0.82 per nm². A real layer has disorder and gaps that so small a cell can't show.", "Energies are electronic ones, extrapolated to no smearing, with no zero-point, thermal or entropy terms and no spin–orbit coupling. They hold for this slab and coverage, and the slab's size wasn't varied for this case.", "These are calculated steps on ideal slabs, and no forecast of whether or where a film grows, even where the methods agree. A rule that we built on such steps called 22 of 50 published cases of selective deposition rightly (44%), where always saying “no selectivity” gets 25."], "coverages": {"about": "An energy of adding is the equation's, for each molecule that was added since the row before, and is negative where that is favourable. Heights are those of each molecule's top atom above the clean face's four highest heavy atoms. The hidden share and the widest opening (a circle's diameter) are of the molecules' van der Waals spheres, seen from straight above. The spacing is the mean distance to the nearest molecule's foot. Charges are Bader's, for each molecule's largest fragment. All but the energies are r²SCAN+rVV10's.", "in_order": [{"molecules": 0, "per_nm2": 0.0, "protons_on_the_face": {"O–H": 4}, "dipole_e_Å": 0.23, "levels_from_the_vacuum_eV": {"highest_filled": -4.72, "lowest_empty": -3.23}}, {"molecules": 1, "per_nm2": 0.8, "energy_of_adding_eV": {"r²SCAN+rVV10": -1.09, "rev-vdW-DF2": -0.98, "optB88-vdW": -1.1, "HSE06-D3(BJ)": -1.16, "ωB97M-V": -1.12}, "bonds_to_the_face": {"Si–O": {"for_each_molecule": 1.0, "mean_Å": 1.64}}, "heights_Å": [3.7], "spacing_Å": 11.1, "hidden_share": 0.24, "widest_opening_Å": 8.6, "charge_e": 0.85, "protons_on_the_face": {"O–H": 3}, "dipole_e_Å": 0.26, "levels_from_the_vacuum_eV": {"highest_filled": -4.65, "lowest_empty": -3.16}}, {"molecules": 2, "per_nm2": 1.6, "bonds_to_the_face": {"Si–O": {"for_each_molecule": 1.0, "mean_Å": 1.65}}, "heights_Å": [3.6, 3.6], "spacing_Å": 7.2, "hidden_share": 0.5, "widest_opening_Å": 4.5, "charge_e": 0.85, "protons_on_the_face": {"O–H": 2}, "dipole_e_Å": 0.36, "levels_from_the_vacuum_eV": {"highest_filled": -4.5, "lowest_empty": -3.01}}, {"molecules": 3, "per_nm2": 2.4, "bonds_to_the_face": {"Si–O": {"for_each_molecule": 1.0, "mean_Å": 1.65}}, "heights_Å": [3.5, 3.5, 3.9], "spacing_Å": 5.3, "hidden_share": 0.7, "widest_opening_Å": 4.3, "charge_e": 0.84, "protons_on_the_face": {"O–H": 1}, "dipole_e_Å": 0.41, "levels_from_the_vacuum_eV": {"highest_filled": -4.42, "lowest_empty": -2.92}}, {"molecules": 4, "per_nm2": 3.3, "is": "the full layer", "bonds_to_the_face": {"Si–O": {"for_each_molecule": 1.0, "mean_Å": 1.66}}, "heights_Å": [3.4, 3.4, 3.9, 3.9], "spacing_Å": 5.4, "hidden_share": 0.88, "widest_opening_Å": 1.4, "charge_e": 0.84, "dipole_e_Å": 0.47, "levels_from_the_vacuum_eV": {"highest_filled": -4.34, "lowest_empty": -2.84}}]}, "full_layer": {"criterion": "By our own criterion the layer is full once further molecules would each gain over 0.5 eV less than the first, on average. That is the least limit that we use.", "molecules": 4, "per_nm2": 3.3, "beyond": "The search saw no open site left of the sort that this form needs.", "count_by_each_method_among_the_listed_coverages": {"r²SCAN+rVV10": 4, "rev-vdW-DF2": 4, "optB88-vdW": 4, "HSE06-D3(BJ)": 4, "ωB97M-V": 4}}, "values": [{"quantity": "the energy of adding the first molecule", "eV": {"r²SCAN+rVV10": -1.09, "rev-vdW-DF2": -0.98, "optB88-vdW": -1.1, "HSE06-D3(BJ)": -1.16, "ωB97M-V": -1.12}, "agreement": "The slab's 5 methods with dispersion agree on the sign, and span 0.18 eV, or 17% of r²SCAN+rVV10's value."}, {"quantity": "the mean energy of adding a molecule, up to the full layer", "eV": {"r²SCAN+rVV10": -0.99, "rev-vdW-DF2": -0.9, "optB88-vdW": -1.06, "HSE06-D3(BJ)": -1.08, "ωB97M-V": -1.09}, "agreement": "The slab's 5 methods with dispersion agree on the sign, and span 0.19 eV, or 19% of r²SCAN+rVV10's value."}], "structure": {"about": "The full layer as r²SCAN+rVV10 relaxed it, in Å, without the hydrogens on carbon. The vacuum lies along +z.", "cell_in_the_plane": [[11.07, 0.0], [0.0, 11.07]], "molecules": ["Si 4.82 6.26 17.61; C 3.09 5.82 17.11; C 5.05 5.93 19.43; C 5.26 8.02 17.22", "Si -0.71 11.79 17.60; C -2.45 11.36 17.12; C -0.46 11.44 19.41; C -0.27 13.56 17.24", "Si 10.52 6.09 18.32; C 11.52 5.08 19.52; C 10.93 7.89 18.56; C 8.71 5.81 18.66", "Si 5.00 11.61 18.30; C 5.34 13.43 18.52; C 3.21 11.25 18.67; C 6.06 10.67 19.52"], "atoms_of_the_face_that_they_are_bonded_to": "O 5.84 5.32 16.72; O 5.35 11.17 16.74; O 10.86 5.66 16.75; O 0.29 10.85 16.68"}, "run_times": ["search for a layer's packing with the learned potential PET-MAD and D3(BJ), 5 runs (97 to 149 atoms): 2 to 318 s each on 32 vCPUs (AMD EPYC).", "r²SCAN+rVV10 relaxation, with the learned potential PET-MAD choosing the steps, 3 runs (84 to 120 atoms): 88 to 527 s each on 16 vCPUs (AMD EPYC, Intel Xeon).", "r²SCAN+rVV10 single point, with a search for lower electronic states, 7 runs (84 to 132 atoms): 110 to 459 s each on 16 vCPUs (AMD EPYC, Intel Xeon).", "anneals by molecular dynamics, and relaxations with a learned potential, and not DFT, 4 runs (96 to 132 atoms): 125 to 162 s each on one shared H100.", "r²SCAN+rVV10 start of a relaxation, with the learned potential PET-MAD choosing the steps, 20 runs (96 to 132 atoms): 61 to 385 s each on 16 vCPUs (AMD EPYC, Intel Xeon).", "r²SCAN+rVV10 relaxation of a molecule in the DFT code, with the learned potential PET-MAD choosing the steps, 2 runs (10 to 22 atoms): 24 to 44 s each on 8 vCPUs (AMD EPYC).", "r²SCAN+rVV10 single point of a molecule in the DFT code, with a search for lower electronic states, 2 runs (10 to 22 atoms): 31 to 49 s each on 8 vCPUs (AMD EPYC).", "search for a layer's weakest molecule with the learned potential PET-MAD and D3(BJ) (136 atoms): 108 s on 16 vCPUs (AMD EPYC).", "rev-vdW-DF2 single point, with a search for lower electronic states, 6 runs (84 to 132 atoms): 77 to 278 s each on 16 vCPUs (AMD EPYC, Intel Xeon).", "optB88-vdW single point, with a search for lower electronic states, 6 runs (84 to 132 atoms): 83 to 251 s each on 16 vCPUs (AMD EPYC, Intel Xeon).", "HSE06-D3(BJ) single point, with a search for lower electronic states, 6 runs (84 to 132 atoms): 989 to 2,150 s each on 16 vCPUs (Intel Xeon).", "ωB97M-V single point, with a search for lower electronic states, 6 runs (84 to 132 atoms): 2,500 to 9,544 s each on 16 vCPUs (AMD EPYC, Intel Xeon).", "rev-vdW-DF2 single point of a molecule in the DFT code, with a search for lower electronic states, 2 runs (10 to 22 atoms): 26 to 47 s each on 8 vCPUs (AMD EPYC, Intel Xeon).", "optB88-vdW single point of a molecule in the DFT code, with a search for lower electronic states, 2 runs (10 to 22 atoms): 25 to 46 s each on 8 vCPUs (AMD EPYC, Intel Xeon).", "HSE06-D3(BJ) single point of a molecule in the DFT code, with a search for lower electronic states (22 atoms): 11 s on one H200.", "ωB97M-V single point of a molecule in the DFT code, with a search for lower electronic states (22 atoms): 22 s on one H200.", "HSE06-D3(BJ) single point of a molecule in the DFT code, with a search for lower electronic states (10 atoms): 179 s on 8 vCPUs (Intel Xeon).", "ωB97M-V single point of a molecule in the DFT code, with a search for lower electronic states (10 atoms): 359 s on 8 vCPUs (Intel Xeon)."]}